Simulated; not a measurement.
{"formula": "BaCuScSeS2", "space_group": "Cmcm", "property": "spin–orbit splittings at the band edges", "method": {"name": "r²SCAN with spin–orbit coupling", "program": "dft", "known_error": "In our tests on 11 semiconductors with no atom heavier than tellurium, r²SCAN's split-off energies were typically 5% under the measured ones (in Carrier and Wei, arXiv:cond-mat/0403409), while its gaps are usually too narrow, and its spin splittings have had only one test against measurement (Sakano et al., arXiv:1205.3005)."}, "notes": ["The bands, and so the gap, were made self-consistent with spin–orbit coupling, with no atom moved.", "The crystal has an inversion, which with time reversal keeps every level twofold, so no band's spins are split.", "Coordinates of k are in the reciprocal axes of the conventional cell.", "The remaining notes are on the crystal's structure and ground state.", "r²SCAN puts Cu's and Ag's filled d levels too high, so such a compound's gap is typically 0.6 to 1.1 eV too narrow, and can close."], "structure": {"cell": {"a": 3.945, "b": 13.688, "c": 10.054}, "sites": [["Ba", "4c", 0, 0.2446, 0.25], ["Cu", "4c", 0, 0.5342, 0.25], ["Sc", "4a", 0, 0, 0], ["Se", "4c", 0, 0.9292, 0.25], ["S", "8f", 0, 0.3768, 0.5571]], "relaxed_in": "r²SCAN", "starting_structure": "a calculated one from the Open Quantum Materials Database"}, "values": {"r²SCAN_gap_without_the_coupling_eV": 0.97, "r²SCAN_gap_with_the_coupling_eV": 0.96, "valence_top_at": "Γ", "conduction_bottom_at": "zone-boundary point k = (0, 1, 0)", "valence_spin_splitting_meV": 0, "valence_spin_splitting_coefficient_α_eV_Å": 0, "conduction_spin_splitting_meV": 0, "conduction_spin_splitting_coefficient_α_eV_Å": 0}, "ground_state": {"method": "r²SCAN", "program": "dft", "energy_above_hull_meV_per_atom": 27, "magnetic_order": "none"}, "notes_on_the_results": {"notes": ["Without the coupling, neither edge is a threefold level that lies clear of the other bands, so no split-off energy is given."]}, "run_times": {"this_property": ["r²SCAN+SOC single point with band energies (12 atoms, 81 k-points, with a search for the band edges over many further k-points): 31 s on 16 vCPUs (Intel Xeon)."]}}